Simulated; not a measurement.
{"formula": "TiPd3In", "space_group": "C2/m", "property": "electric field gradients and quadrupole couplings", "method": {"name": "r²SCAN", "program": "our DFT code", "known_error": "In our tests on 74 crystals, 83 quadrupole couplings of various elements lay typically 10% from the measured ones, and within 25% four times in five, though small ones can be far off."}, "notes": ["The gradients are for atoms at rest. Vzz is the tensor's principal value of largest size. A coupling is the size of eQVzz/h, for the isotope's tabulated quadrupole moment Q (Stone, IAEA, INDC(NDS)-0833, 2021). A site's number counts its element's sites in the structure's order.", "Spin–orbit coupling is left out, which can move the gradients at and beside In. In our tests it moved some heavy elements' by next to nothing, and Bi's in Bi₂Se₃ by over half."], "caution": "Some of these results are doubtful; see the notes after them.", "values": {"sites": {"Ti": {"Vzz_1e21_V_per_m2": 0.76, "asymmetry": 0.54, "isotope": "49Ti", "quadrupole_coupling_size_MHz": 4.53, "highest_NQR_line_MHz": 0.941}, "Pd1": {"Vzz_1e21_V_per_m2": 3.71, "asymmetry": 0.65, "isotope": "105Pd", "quadrupole_coupling_size_MHz": 59.2, "highest_NQR_line_MHz": 16.6}, "Pd2": {"Vzz_1e21_V_per_m2": -8.78, "asymmetry": 0.4, "isotope": "105Pd", "quadrupole_coupling_size_MHz": 140, "highest_NQR_line_MHz": 40.8}, "Pd3": {"Vzz_1e21_V_per_m2": -3.33, "asymmetry": 0.99, "isotope": "105Pd", "quadrupole_coupling_size_MHz": 53.1, "highest_NQR_line_MHz": 14.1}, "In": {"Vzz_1e21_V_per_m2": -4.19, "asymmetry": 0.64, "Vzz_axis": "along a", "isotope": "115In", "quadrupole_coupling_size_MHz": 78.2, "highest_NQR_line_MHz": 12.6}}}, "structure": {"cell": {"a": 8.847, "b": 3.841, "c": 9.443, "beta": 92.43}, "sites": [["Ti", "4i", 0.0688, 0, 0.143], ["Pd", "4i", 0.1451, 0, 0.4364], ["Pd", "4i", 0.2528, 0, 0.7624], ["Pd", "4i", 0.3584, 0, 0.0499], ["In", "4i", 0.4397, 0, 0.3507]], "relaxed_in": "r²SCAN", "starting_structure": "a calculated one from the Alexandria database"}, "ground_state": {"method": "r²SCAN", "program": "our DFT code", "energy_above_hull_meV_per_atom": 24, "magnetic_order": "none"}, "notes_on_the_results": {"notes": ["By Löwdin's projections, In's p orbital along the axis of Vzz holds 0.83 electrons, and the two across it 0.76 each on average. These counts move charge from anions to cations, so they compare only between sites with like neighbours, and to about 0.03 electron. In our tests an imbalance of under 0.2 electron followed the gradient poorly.", "The gradient at Pd1, Pd2 and Pd3 is what is left of large parts that cancel. In our repeats of gradients over 0.3 × 10²¹ V/m² that passed our other checks, our DFT code's and VASP's sizes differed by over a quarter at 3 of 36 sites of Pd and 12 of 55 of Pt.", "At Ti, Pd1, Pd2 and Pd3, a coarser mesh of k-points may change the gradient by up to a quarter, or by 0.04 × 10²¹ V/m² where it is small.", "Where the asymmetry is near 1, Vzz's sign and axis say little.", "The remaining notes are on the crystal's structure and ground state.", "Another structure of this formula, one from Alexandria in space group C2/c, lies 10 meV per atom below the crystal."]}, "run_times": {"this_property": ["Our DFT code, r²SCAN single point with electric field gradients, 2 runs (10 atoms): 23 s (1,296 k-points) and 36 s (2,688 k-points) on 16 vCPUs (AMD EPYC).", "Our DFT code, r²SCAN single point (10 atoms, 648 k-points): 13 s on 16 vCPUs (AMD EPYC).", "Together these used 19 vCPU-minutes."]}}